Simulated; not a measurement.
{"formula": "Mg2Pt5Cu", "space_group": "I4/mmm", "property": "electric field gradients and quadrupole couplings", "method": {"name": "r²SCAN", "program": "dft", "known_error": "These runs use's own PAW data, which differ from the ground state's."}, "notes": ["The gradients are for atoms at rest. Vzz is the tensor's principal value of largest size. A coupling is the size of eQVzz/h, for the isotope's tabulated quadrupole moment Q (Stone, IAEA, INDC(NDS)-0833, 2021). A site's number counts its element's sites in the structure's order.", "Spin–orbit coupling is left out, which can move the gradients at and beside Pt. In our tests it moved some heavy elements' by next to nothing, and Bi's in Bi₂Se₃ by over half."], "caution": "Some of these results are doubtful; see the notes after them.", "structure": {"cell": {"a": 5.572, "c": 7.637}, "sites": [["Mg", "4c", 0, 0.5, 0], ["Pt", "2a", 0, 0, 0], ["Pt", "8f", 0.25, 0.25, 0.25], ["Cu", "2b", 0, 0, 0.5]], "relaxed_in": "r²SCAN", "starting_structure": "a guess, made by putting other elements into another crystal's structure, and relaxing or resizing it with learned potentials"}, "values": {"sites": {"Mg": {"Vzz_1e21_V_per_m2": 0.68, "asymmetry": 0.44, "isotope": "25Mg", "quadrupole_coupling_size_MHz": 3.28, "highest_NQR_line_MHz": 0.95}, "Pt1": {"Vzz_1e21_V_per_m2": -9.02, "asymmetry": 0.0, "Vzz_axis": "along c"}, "Pt2": {"Vzz_1e21_V_per_m2": -11.0, "asymmetry": 0.84, "Vzz_axis": "at right angles to c"}, "Cu": {"Vzz_1e21_V_per_m2": -2.1, "asymmetry": 0.0, "isotope": "63Cu", "quadrupole_coupling_size_MHz": 11.2, "highest_NQR_line_MHz": 5.58}}}, "ground_state": {"method": "r²SCAN", "program": "dft", "energy_above_hull_meV_per_atom": 0, "magnetic_order": "none"}, "notes_on_the_results": {"notes": ["By Löwdin's projections in the DFT code, Pt1's d orbitals hold 9.07 electrons, and dxy + dx²−y² − (dxz + dyz)/2 − dz² is +0.12, with z along the axis of Vzz; Pt2's d orbitals hold 9.18 electrons, and dxy + dx²−y² − (dxz + dyz)/2 − dz² is +0.12, with z along the axis of Vzz. These counts move charge from anions to cations, so they compare only between sites with like neighbours, and to about 0.03 electron. A positive imbalance makes Vzz more positive, but uneven p orbitals, which aren't counted, often outweigh it.", "The gradient at Pt1 and Pt2 is what is left of large parts that cancel.", "At Mg and Cu, a coarser mesh of k-points may change the gradient by up to a quarter, or by 0.04 × 10²¹ V/m² where it is small.", "We haven't compared a gradient at Pt1 and Pt2 with measurement, so the known error doesn't cover it.", "Where the asymmetry is near 1, Vzz's sign and axis say little."]}, "run_times": {"this_property": ["r²SCAN single point with electric field gradients (8 atoms, 15×15×15 k-mesh): 2.3 min on 4 vCPUs (Intel Xeon).", "r²SCAN single point with electric field gradients on a coarser k-mesh as a check (8 atoms, 1,536 k-points): 55 s on 4 vCPUs (Intel Xeon).", "r²SCAN single point (8 atoms, 9×9×9 k-mesh): 22 s on 4 vCPUs (AMD EPYC).", "Together these used 14 vCPU-minutes."]}}